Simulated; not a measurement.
{"material": "amorphous SiO₂/largely crystalline HfO₂ with an oxide layer of 75% P and 25% Po", "family": "dipole layers between amorphous silica and largely crystalline hafnia", "design": {"dopant": "P", "codopant": "Po", "share": 25}, "added_cations_1e14_per_cm2": {"P": 5.44, "Po": 1.81}, "method": "Learned potentials made this structure. NEP89 quenched the two films, and PET-MAD relaxed them, and then, with every mass set to 25 u, melted the middle of the stack at 5000 K, held it at 3200 K for 4.5 ps, cooled it to 1400 K in 9 ps and then to 100 K, and relaxed it. r²SCAN at 500 eV (PAW, Γ point, dipole correction) then relaxed it for up to 12 steps, towards 0.12 eV/Å. Atoms tagged 0 stayed where the potentials put them, and those tagged 2 moved as one body. The undoped stacks' and crystalline oxides' values were calculated beforehand in the DFT code, with the same PAW files. A threshold shift is the vacuum step of a blank, which is the same stack with a layer of HfO₂, less this stack's. In trials with P alone, no chain of bonds joined the silica to the hafnia in 3 of 16 cells. The shift of such a cell is that of two separate faces with the oxide between them, and not of a bonded gate stack.", "check_against_measurements": "This method missed its check: for six elements, differences between mean shifts were 0.32 V off, where 0.25 was allowed and predicting no change gives 0.44. That supports a large change's direction, and not its size. The other quantities are unchecked. No measured shift was compared for P. No measured shift was compared for Po.", "limits": "There is no silicon channel, gate metal or fixed charge, and the layer was put at the interface by hand. The potentials have no explicit long-range electrostatics. PET-MAD's energies favour large dipoles more than r²SCAN's do, so it probably exaggerates differences between layers. The slab's free faces can set its gap. The melt's height is fixed by an assumed volume for each oxide, which the added thickness mostly repeats.", "note": "This is one small glass. Its step scatters from glass to glass by 0.6 to 1.2 V, depending on the layer, so only the mean of many is a prediction. A state's shares are as the DFT code divides it among the atoms, and another division would give other shares.", "zero_of_the_shifts": "The blank only adds HfO₂ to HfO₂, which should shift nothing, yet its vacuum step lies 0.26 ± 0.05 V from that of the stack with no layer, for an unknown cause. So the zero of these shifts is unsure by about that much, and those from the blank were mostly more negative than the measured ones.", "threshold_shift_of_all_cells_V": {"mean": -1.216, "standard_error": 0.086, "cells": 121, "mean_from_the_stack_with_no_layer": -0.967}, "left_out_of_the_mean_because": "the gap was under 0.2 eV", "r2SCAN": {"vacuum_step_hafnia_less_silica_eV": -2.077, "slab_gap_eV": 0.046, "highest_filled_state_shares": {"O": 0.95, "Si": 0.05, "Hf": 0.0, "P": 0.0, "Po": 0.0}, "lowest_empty_state_shares": {"O": 0.43, "Si": 0.01, "Hf": 0.01, "P": 0.02, "Po": 0.53}, "threshold_shift_V": 1.101, "largest_force_left_eV_per_angstrom": 0.263, "dopants": {"P": {"effective_coordination_number": 3.94, "oxygen_bond_angstrom": 1.535, "share_of_its_oxygens_on_Si": 0.17, "share_of_its_oxygens_on_Hf": 0.61}, "Po": {"effective_coordination_number": 3.86, "oxygen_bond_angstrom": 2.114, "share_of_its_oxygens_on_Si": 0.38, "share_of_its_oxygens_on_Hf": 0.38}}, "Si_O_Si_bridges": 43, "oxygens_on_one_Si": 10, "O_O_bonds": 0}, "structure_from_the_learned_potentials": {"cell_angstrom": [10.5, 10.5, 30.0], "elements": "O O O O O O Si O Si Si Si O O O O O Si Si Si O O O O O O Si Si Si O O O Si O O O O Si O O O O Si O O O O Si Si O O Si Si O O Si O O O O O Si Si Si Si O O O Si O O O Si O O Hf O O Hf O Hf O O O Hf O Hf O O O O Hf O Hf Hf Hf Hf O O O O O O Hf O O O Hf O Hf O O O O Hf O O Hf Hf O O O Hf O O Hf O Hf O O O Hf Hf O O O Hf Hf O O O O Hf O O P O O O O O O O O O O O P O O O Po O O O P P P O P Po O", "tags": "101110011011010001010010011000100001011110010000100011110011111001010101211122122221221112212111211211222111121122221212211221122111221221112221111111111111111111111111111", "positions_angstrom": [[7.923, 2.581, 9.837], [5.072, 6.774, 6.385], [5.207, 6.394, 9.951], [7.74, 4.593, 11.436], [0.856, 8.388, 11.86], [7.881, 7.636, 6.048], [1.552, 8.604, 6.391], [5.871, 8.582, 10.913], [4.475, 4.999, 9.556], [4.148, 9.952, 6.223], [9.252, 0.088, 13.774], [5.687, 3.917, 9.79], [2.979, 3.093, 6.292], [3.768, 4.888, 12.974], [3.766, 5.393, 8.115], [9.77, 1.144, 8.48], [4.413, 2.364, 6.524], [5.072, 8.688, 12.298], [8.202, 1.289, 8.884], [3.284, 4.426, 10.525], [1.189, 4.68, 7.874], [5.832, 3.13, 6.216], [1.971, 0.305, 12.027], [2.469, 7.542, 7.255], [9.342, 5.638, 5.327], [0.752, 6.846, 11.477], [3.484, 0.758, 11.748], [9.357, 4.074, 5.774], [6.7, 7.83, 8.24], [0.802, 9.751, 7.254], [1.081, 6.525, 9.918], [0.252, 5.694, 8.735], [4.373, 0.968, 5.676], [9.897, 6.681, 7.735], [2.63, 5.498, 5.792], [7.834, 6.942, 10.328], [3.447, 0.871, 8.677], [7.704, 10.473, 9.622], [0.616, 9.961, 9.902], [6.398, 2.576, 12.113], [3.433, 1.13, 16.423], [7.42, 2.819, 6.496], [1.883, 1.278, 8.494], [6.931, 8.742, 16.083], [0.444, 3.66, 5.686], [4.423, 2.023, 8.112], [1.805, 4.212, 6.417], [0.62, 0.262, 8.493], [8.126, 9.446, 13.784], [3.784, 10.035, 7.816], [9.432, 7.019, 6.195], [6.34, 7.835, 6.662], [4.406, 10.14, 12.481], [9.587, 4.972, 9.603], [6.403, 7.488, 9.806], [9.82, 6.188, 11.879], [8.34, 2.939, 5.088], [7.462, 1.465, 7.429], [1.39, 3.607, 12.321], [3.83, 0.61, 10.197], [2.917, 3.722, 11.972], [8.716, 5.675, 10.766], [6.72, 9.485, 14.592], [3.541, 6.37, 6.84], [8.438, 3.956, 7.172], [8.679, 1.598, 13.909], [2.795, 9.296, 5.518], [6.874, 3.352, 10.772], [5.598, 9.187, 6.098], [10.009, 0.03, 12.371], [0.24, 7.899, 5.651], [0.724, 9.947, 11.496], [7.755, 3.064, 22.894], [4.038, 8.733, 21.025], [4.832, 4.74, 19.719], [0.349, 5.196, 14.852], [7.754, 10.065, 22.895], [3.916, 1.31, 23.391], [5.82, 2.636, 20.009], [1.251, 6.559, 24.486], [7.798, 1.312, 24.851], [10.283, 6.561, 23.093], [10.282, 3.061, 23.094], [7.697, 3.208, 20.819], [2.546, 4.81, 24.863], [1.251, 3.059, 24.487], [10.467, 0.736, 17.367], [6.422, 8.244, 20.465], [1.017, 1.172, 20.8], [7.798, 4.811, 24.85], [6.505, 3.058, 24.481], [6.666, 4.986, 20.531], [9.168, 4.81, 23.379], [2.313, 2.956, 20.756], [3.33, 9.956, 17.385], [0.131, 8.465, 19.378], [0.105, 1.31, 24.907], [1.112, 2.871, 19.004], [3.755, 3.747, 18.467], [5.359, 1.309, 24.912], [4.153, 0.831, 18.992], [7.948, 3.973, 14.486], [1.251, 10.058, 24.487], [0.104, 4.811, 24.908], [2.505, 6.563, 22.905], [9.014, 4.81, 21.157], [10.467, 4.606, 19.377], [9.78, 6.594, 19.411], [7.804, 9.989, 20.775], [10.281, 10.059, 23.096], [8.994, 3.085, 19.245], [3.549, 1.362, 21.357], [5.029, 10.059, 23.099], [6.505, 6.558, 24.48], [2.546, 1.313, 24.864], [5.358, 8.308, 24.912], [6.643, 2.429, 14.07], [9.168, 1.31, 23.379], [1.206, 4.618, 20.826], [2.503, 3.064, 22.904], [7.756, 6.563, 22.894], [8.001, 6.562, 20.532], [4.584, 6.697, 19.701], [2.546, 8.312, 24.861], [3.918, 8.309, 23.39], [1.104, 8.689, 21.013], [4.001, 2.934, 16.592], [5.358, 4.809, 24.912], [7.797, 8.311, 24.849], [7.275, 6.666, 18.402], [2.445, 10.172, 20.798], [10.226, 1.428, 19.254], [0.104, 8.308, 24.909], [5.029, 3.059, 23.099], [4.115, 8.615, 15.978], [6.505, 10.058, 24.481], [9.169, 8.309, 23.379], [10.102, 10.209, 15.12], [8.637, 1.35, 21.171], [8.858, 8.28, 21.209], [5.03, 6.558, 23.098], [3.916, 4.809, 23.391], [2.503, 10.066, 22.905], [3.803, 4.387, 21.246], [0.221, 9.964, 16.518], [3.981, 7.405, 12.354], [5.221, 3.286, 15.117], [3.253, 6.659, 14.649], [9.36, 10.022, 19.489], [1.897, 9.665, 18.847], [5.1, 6.3, 16.355], [6.252, 0.501, 14.714], [5.802, 2.072, 17.602], [5.85, 8.429, 13.697], [6.603, 0.411, 19.418], [10.15, 8.747, 17.258], [5.555, 1.454, 18.96], [1.682, 9.712, 16.22], [2.74, 6.805, 17.124], [2.296, 3.976, 16.035], [9.819, 3.617, 13.686], [0.262, 4.81, 17.337], [4.775, 8.867, 18.596], [3.689, 2.295, 12.217], [3.76, 7.144, 16.125], [4.941, 8.158, 19.908], [3.241, 6.314, 13.143], [0.051, 2.936, 15.556], [0.804, 4.26, 16.019], [7.149, 6.764, 16.448], [1.817, 6.281, 12.608]]}, "structure_after_r2SCAN": {"cell_angstrom": [10.5, 10.5, 30.0], "elements": "O O O O O O Si O Si Si Si O O O O O Si Si Si O O O O O O Si Si Si O O O Si O O O O Si O O O O Si O O O O Si Si O O Si Si O O Si O O O O O Si Si Si Si O O O Si O O O Si O O Hf O O Hf O Hf O O O Hf O Hf O O O O Hf O Hf Hf Hf Hf O O O O O O Hf O O O Hf O Hf O O O O Hf O O Hf Hf O O O Hf O O Hf O Hf O O O Hf Hf O O O Hf Hf O O O O Hf O O P O O O O O O O O O O O P O O O Po O O O P P P O P Po O", "tags": "101110011011010001010010011000100001011110010000100011110011111001010101211122122221221112212111211211222111121122221212211221122111221221112221111111111111111111111111111", "positions_angstrom": [[7.968, 2.657, 9.77], [5.072, 6.774, 6.385], [5.222, 6.396, 9.963], [7.737, 4.583, 11.418], [0.413, 8.465, 11.886], [7.881, 7.636, 6.048], [1.552, 8.604, 6.391], [5.892, 8.664, 10.795], [4.496, 5.008, 9.532], [4.148, 9.952, 6.223], [9.408, 0.383, 13.47], [5.691, 3.919, 9.769], [2.979, 3.093, 6.292], [3.756, 4.998, 12.841], [3.766, 5.393, 8.115], [9.77, 1.144, 8.48], [4.413, 2.364, 6.524], [5.217, 8.8, 12.226], [8.202, 1.289, 8.884], [3.277, 4.412, 10.452], [1.189, 4.68, 7.874], [5.832, 3.13, 6.216], [2.08, 0.055, 12.066], [2.469, 7.542, 7.255], [9.342, 5.638, 5.327], [0.647, 6.946, 11.45], [3.502, 0.745, 11.756], [9.357, 4.074, 5.774], [6.7, 7.83, 8.24], [0.802, 9.751, 7.254], [1.007, 6.607, 9.905], [0.252, 5.694, 8.735], [4.373, 0.968, 5.676], [9.897, 6.681, 7.735], [2.63, 5.498, 5.792], [7.84, 6.949, 10.328], [3.447, 0.871, 8.677], [7.699, 10.54, 9.672], [0.764, 9.883, 9.837], [6.424, 2.559, 12.068], [3.553, 1.47, 15.967], [7.42, 2.819, 6.496], [1.883, 1.278, 8.494], [7.31, 8.702, 15.815], [0.444, 3.66, 5.686], [4.423, 2.023, 8.112], [1.805, 4.212, 6.417], [0.62, 0.262, 8.493], [8.34, 9.7, 13.561], [3.784, 10.035, 7.816], [9.432, 7.019, 6.195], [6.34, 7.835, 6.662], [4.559, 10.246, 12.487], [9.596, 4.955, 9.597], [6.412, 7.504, 9.784], [9.805, 6.11, 11.882], [8.34, 2.939, 5.088], [7.462, 1.465, 7.429], [1.374, 3.757, 12.294], [3.818, 0.622, 10.202], [2.902, 3.779, 11.912], [8.694, 5.664, 10.725], [6.984, 9.588, 14.431], [3.541, 6.37, 6.84], [8.438, 3.956, 7.172], [8.803, 1.846, 13.785], [2.795, 9.296, 5.518], [6.889, 3.336, 10.714], [5.598, 9.187, 6.098], [10.079, 0.452, 12.023], [0.24, 7.899, 5.651], [0.72, 9.985, 11.418], [8.158, 3.474, 22.272], [4.461, 9.176, 20.43], [5.291, 5.152, 19.121], [0.386, 5.525, 14.401], [8.158, 10.475, 22.273], [4.32, 1.72, 22.77], [6.217, 3.018, 19.378], [1.654, 6.969, 23.865], [8.202, 1.722, 24.23], [10.686, 6.971, 22.471], [10.685, 3.471, 22.473], [8.06, 3.577, 20.229], [2.949, 5.22, 24.241], [1.654, 3.469, 23.865], [10.995, 1.012, 16.789], [6.835, 8.629, 19.815], [1.44, 1.6, 20.068], [8.201, 5.221, 24.228], [6.909, 3.468, 23.859], [6.963, 5.328, 20.247], [9.572, 5.22, 22.757], [2.779, 3.409, 20.004], [3.687, 10.219, 16.818], [0.477, 8.819, 18.865], [0.508, 1.719, 24.285], [1.414, 3.335, 18.311], [3.976, 3.974, 18.184], [5.762, 1.718, 24.291], [4.562, 1.152, 18.411], [7.968, 4.214, 14.367], [1.655, 10.468, 23.865], [0.507, 5.22, 24.287], [2.908, 6.973, 22.284], [9.381, 5.177, 20.552], [10.768, 5.014, 18.865], [10.039, 6.993, 18.864], [8.207, 10.4, 20.147], [10.684, 10.469, 22.474], [9.321, 3.462, 18.637], [3.94, 1.78, 20.731], [5.432, 10.469, 22.478], [6.908, 6.968, 23.858], [2.949, 1.723, 24.242], [5.761, 8.718, 24.29], [6.736, 2.538, 14.003], [9.572, 1.72, 22.758], [1.599, 4.996, 20.228], [2.907, 3.474, 22.282], [8.159, 6.973, 22.272], [8.298, 6.92, 20.012], [4.952, 7.092, 19.198], [2.949, 8.722, 24.239], [4.321, 8.719, 22.768], [1.482, 9.113, 20.464], [4.053, 3.269, 16.211], [5.762, 5.219, 24.29], [8.201, 8.721, 24.227], [7.411, 6.416, 17.923], [2.83, 10.592, 20.193], [10.606, 1.843, 18.583], [0.507, 8.718, 24.287], [5.433, 3.469, 22.478], [4.421, 8.716, 15.536], [6.909, 10.468, 23.86], [9.572, 8.719, 22.757], [10.489, 10.468, 14.618], [9.024, 1.741, 20.578], [9.234, 8.676, 20.592], [5.433, 6.968, 22.476], [4.32, 5.219, 22.769], [2.907, 10.475, 22.283], [4.233, 4.843, 20.629], [0.645, 10.201, 15.984], [4.137, 7.512, 12.327], [5.239, 3.559, 14.721], [3.232, 6.759, 14.518], [9.757, 10.434, 18.895], [2.33, 9.963, 18.274], [5.232, 6.357, 16.041], [6.431, 0.573, 14.691], [6.066, 2.508, 16.988], [6.16, 8.521, 13.503], [7.033, 0.822, 18.741], [10.538, 9.042, 16.763], [5.933, 1.83, 18.341], [2.074, 9.858, 15.629], [3.022, 7.159, 16.993], [2.406, 4.373, 15.609], [9.812, 3.874, 13.436], [0.446, 5.387, 16.854], [5.188, 9.223, 17.995], [3.572, 2.31, 12.2], [3.96, 7.307, 15.869], [5.332, 8.547, 19.322], [3.293, 6.441, 13.008], [0.142, 3.331, 15.298], [0.912, 4.677, 15.596], [7.351, 6.68, 15.957], [1.901, 6.535, 12.422]]}, "run_times": ["melt and quench of 2 cells with the learned potential PET-MAD, 64 runs (171 atoms): 2,550 to 6,141 s each on 4 vCPUs (AMD EPYC, Intel Xeon).", "r²SCAN relaxation, 126 runs (171 atoms): 370 to 3,231 s each on 16 vCPUs (AMD EPYC, Intel Xeon).", "HSE06 single point, 4 runs (171 atoms): 713 to 1,000 s each on 16 vCPUs (AMD EPYC)."]}